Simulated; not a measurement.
{"material": "A free film of wurtzite (P6₃mc) GaN with (10-10) faces, 6 layers of cations thick, in a 2×1 cell, at its crystal's own lattice, bare, doped with 1 × (1 Al for Ga) in the cell", "series": ["A free film of wurtzite (P6₃mc) GaN with (10-10) faces, 6 layers of cations thick, in a 2×1 cell, at its crystal's own lattice, bare, doped with 1 × (a dopant's neutral group) in the cell. What changes is the dopant."], "method": "Plane-wave PAW DFT in VASP 6.6.1, with static nuclei and a 600 eV cutoff, on a neutral periodic film of Ga23AlN24 with 14 Å of vacuum and a dipole correction. It was cut from the crystal's r²SCAN+rVV10 structure (indexed on a cell of 3.185, 3.185 and 5.188 Å at 90.0°, 90.0° and 120.0°), with a face of 6.369 × 5.188 Å at 90.0°. Energies are on a 3×2 k-mesh that is shifted off Γ. Levels are on a 3×4 one with Γ, which can miss a band's edge, and so are HSE06's energies, as differences from r²SCAN+rVV10's. One-shot HSE06 is HSE06's energy and levels on r²SCAN+rVV10's orbitals, without self-consistency. There is no vibrational energy, substrate or electrode. The cell has 24 cation sites, 4 in each layer, so the dopants aren't dilute. At each depth the learned potential PET-MAD, with an electrostatic term of ours, searched their sites and surroundings, from the undoped film's r²SCAN+rVV10 structure. The dopants stay in the named layers of cations, or for an anion beside them, and anything that only balances their charge may lie about a layer further. The middle is only 2 layers under a face's, so it isn't the bulk. It is both central layers, which dopants may share, so the sign of the vacuum's step there can depend on which the search took. r²SCAN+rVV10 relaxed the lowest few, with every atom free and steps from PET-MAD, and the other functionals' values are single points on the lowest that keeps the phase, or failing that the lowest. For the solution energy the undoped film takes up 1 cation of wurtzite AlN and gives off 1 cation of wurtzite GaN. By our own mark, a doped film keeps its phase if the bonds of the half of its cations that lie furthest from the dopants are, as vectors, within 0.16 Å of the undoped film's on average.", "known_errors": ["r²SCAN+rVV10's segregation energies, against 4 estimated from annealed surfaces (Y in ZrO2 and Al2O3, Ca in MgO and Mg in Al2O3): 143% off on average (our mark is 50%), and 3 are too large in size; 4 of 4 have the right sign. This missed our marks. Their trends across dopants, and the solution energies, are unchecked.", "The crystals' ionisation energies in HSE06, one-shot or self-consistent, against 9 from photoemission on oxides and GaN: 7% off on average (our mark is 10%), and 3 are too large in size; the changes between them are 71% off (mark 50%), and 24 of 27 go the right way. This missed our marks.", "A search with twice the effort, from another seed, found a lower form, by over 0.05 eV a cell, in 3 of 35 of the dopants' depths that keep their phase. The largest gain was 1.05 eV a cell, or 70% of their mean solution energy.", "In PBEsol, Quantum ESPRESSO's energies for each area differ from VASP's by 1.1% on average, in 82 of our bare films.", "On average over the 22 of our bare GaN films that had both, one-shot HSE06 differs from self-consistent HSE06 by 0.2% in the energy for each area, +0.15 eV (+2.4%) in the ionisation energy and -0.00 eV (-0.1%) in the gap.", "A dopant's own empty level may be further off. One-shot gaps are wider than self-consistent ones by 10% in TiO2, 32% in CeO2, and within 5% of them in our other compounds that had both.", "A doped film often has several nearly tied forms, and which is lowest can change the vacuum's step by 1 eV, or as much as its whole size."], "thickness_at_the_crystal's_density_nm": 1.65, "segregation_energy_eV_per_Al": {"about": "The film's energy with the dopants there, over that with them in its middle.", "in the top layer": {"r²SCAN+rVV10": -0.105, "r²SCAN": -0.091, "PBEsol": -0.075, "LDA": -0.096, "one-shot HSE06": -0.078, "methods_agree_on_the_sign": "yes"}, "in the second layer": {"r²SCAN+rVV10": 0.0, "r²SCAN": 0.002, "PBEsol": 0.004, "LDA": 0.0, "one-shot HSE06": 0.001, "methods_agree_on_the_sign": "too close to tell"}}, "about_the_edges": "Against the vacuum beside each face. The film's own edges are its last filled and first empty levels, wherever in the film they lie.", "the_undoped_film's_own_edges_eV": {"r²SCAN+rVV10": {"top": {"ionisation_energy": 5.92, "electron_affinity": 3.95}, "bottom": {"ionisation_energy": 5.92, "electron_affinity": 3.95}, "gap": 1.97}, "one-shot HSE06": {"top": {"ionisation_energy": 6.5, "electron_affinity": 3.63}, "bottom": {"ionisation_energy": 6.5, "electron_affinity": 3.63}, "gap": 2.87}}, "about_the_sites": "Coordinations are Hoppe's effective ones, with their weighted bond lengths, and charges are Bader's.", "with_the_dopants": {"in the top layer": {"search": "PET-MAD relaxed 176 starts, of which 0 left the phase, and r²SCAN+rVV10 relaxed 1. Of PET-MAD's starts, 2 came from the forms that like dopants or hosts take.", "r²SCAN+rVV10_change_in_the_bonds_far_from_them_A": 0.0, "that_change_in_each_layer_from_the_top_A": [0.05, 0.02, 0.0, 0.0, 0.0, 0.0], "solution_energy_eV_per_Al": {"r²SCAN+rVV10": -0.069, "r²SCAN": -0.064, "PBEsol": -0.038, "LDA": -0.034, "one-shot HSE06": -0.042, "methods_agree_on_the_sign": "yes"}, "change_from_the_undoped_film_in_the_top's_vacuum_over_the_bottom's_eV": {"r²SCAN+rVV10": -0.1, "r²SCAN": -0.09, "PBEsol": -0.09, "LDA": -0.09}, "the_film's_own_edges_eV": {"r²SCAN+rVV10": {"top": {"ionisation_energy": 5.84, "electron_affinity": 3.82}, "bottom": {"ionisation_energy": 5.93, "electron_affinity": 3.92}, "gap": 2.01}, "one-shot HSE06": {"top": {"ionisation_energy": 6.42, "electron_affinity": 3.51}, "bottom": {"ionisation_energy": 6.51, "electron_affinity": 3.6}, "gap": 2.91}}, "r²SCAN+rVV10_sites": [{"what": "Al", "depth_under_the_top_layer_A": 0.29, "coordination": 3.9, "bond_A": 1.873, "bader_charge_e": 2.42}]}, "in the second layer": {"search": "PET-MAD relaxed 176 starts, of which 0 left the phase, and r²SCAN+rVV10 relaxed 2. Of PET-MAD's starts, 2 came from the forms that like dopants or hosts take. The others ended +0.05 eV from this one.", "r²SCAN+rVV10_change_in_the_bonds_far_from_them_A": 0.0, "that_change_in_each_layer_from_the_top_A": [0.02, 0.04, 0.02, 0.0, 0.0, 0.0], "solution_energy_eV_per_Al": {"r²SCAN+rVV10": 0.037, "r²SCAN": 0.029, "PBEsol": 0.041, "LDA": 0.062, "one-shot HSE06": 0.037, "methods_agree_on_the_sign": "too close to tell"}, "change_from_the_undoped_film_in_the_top's_vacuum_over_the_bottom's_eV": {"r²SCAN+rVV10": -0.03, "r²SCAN": -0.03, "PBEsol": -0.02, "LDA": -0.02}, "the_film's_own_edges_eV": {"r²SCAN+rVV10": {"top": {"ionisation_energy": 5.91, "electron_affinity": 3.89}, "bottom": {"ionisation_energy": 5.93, "electron_affinity": 3.92}, "gap": 2.01}, "one-shot HSE06": {"top": {"ionisation_energy": 6.49, "electron_affinity": 3.58}, "bottom": {"ionisation_energy": 6.51, "electron_affinity": 3.6}, "gap": 2.91}}, "r²SCAN+rVV10_sites": [{"what": "Al", "depth_under_the_top_layer_A": 3.1, "coordination": 4.0, "bond_A": 1.89, "bader_charge_e": 2.41}]}, "in the middle": {"search": "PET-MAD relaxed 177 starts, of which 0 left the phase, and r²SCAN+rVV10 relaxed 1. Of PET-MAD's starts, 3 came from the forms that like dopants or hosts take.", "r²SCAN+rVV10_change_in_the_bonds_far_from_them_A": 0.0, "that_change_in_each_layer_from_the_top_A": [0.0, 0.01, 0.04, 0.02, 0.0, 0.0], "solution_energy_eV_per_Al": {"r²SCAN+rVV10": 0.036, "r²SCAN": 0.027, "PBEsol": 0.037, "LDA": 0.061, "one-shot HSE06": 0.036, "methods_agree_on_the_sign": "too close to tell"}, "change_from_the_undoped_film_in_the_top's_vacuum_over_the_bottom's_eV": {"r²SCAN+rVV10": -0.01, "r²SCAN": -0.01, "PBEsol": -0.01, "LDA": -0.01}, "the_film's_own_edges_eV": {"r²SCAN+rVV10": {"top": {"ionisation_energy": 5.93, "electron_affinity": 3.91}, "bottom": {"ionisation_energy": 5.94, "electron_affinity": 3.92}, "gap": 2.02}, "one-shot HSE06": {"top": {"ionisation_energy": 6.51, "electron_affinity": 3.59}, "bottom": {"ionisation_energy": 6.52, "electron_affinity": 3.61}, "gap": 2.92}}, "r²SCAN+rVV10_sites": [{"what": "Al", "depth_under_the_top_layer_A": 5.86, "coordination": 4.0, "bond_A": 1.892, "bader_charge_e": 2.41}]}}, "r²SCAN+rVV10_structure_with_the_dopants_in_the_top_layer": {"cell_A": [[6.369, 0.0, 0.0], [0.0, 5.188, 0.0], [0.0, 0.0, 28.6]], "fractional_positions": {"N": "0.9918 0.8674 0.7549; 0.5046 0.8673 0.7549; 0.2482 0.3621 0.7266; 0.7483 0.3522 0.7263; 0.7485 0.8723 0.6632; 0.2485 0.8695 0.6616; 0.4990 0.3685 0.6297; 0.9981 0.3685 0.6297; 0.4992 0.8699 0.5657; 0.9983 0.8699 0.5657; 0.2487 0.3696 0.5335; 0.7487 0.3696 0.5335; 0.2488 0.8694 0.4694; 0.7488 0.8694 0.4692; 0.9989 0.3695 0.4372; 0.4988 0.3694 0.4372; 0.4988 0.8676 0.3730; 0.9989 0.8676 0.3730; 0.7488 0.3693 0.3408; 0.2488 0.3693 0.3408; 0.7488 0.8626 0.2761; 0.2488 0.8626 0.2761; 0.9988 0.3676 0.2451; 0.4988 0.3676 0.2451", "Ga": "0.9964 0.5200 0.7481; 0.5000 0.5200 0.7480; 0.2482 0.9850 0.7293; 0.7485 0.4963 0.6605; 0.2485 0.4954 0.6603; 0.4992 0.9902 0.6306; 0.9980 0.9902 0.6305; 0.4989 0.4938 0.5652; 0.9986 0.4938 0.5652; 0.2488 0.9929 0.5338; 0.7488 0.9930 0.5336; 0.2489 0.4928 0.4691; 0.7489 0.4928 0.4691; 0.4988 0.9935 0.4375; 0.9990 0.9935 0.4375; 0.9988 0.4897 0.3724; 0.4988 0.4897 0.3724; 0.7489 0.9950 0.3424; 0.2489 0.9950 0.3424; 0.7488 0.4865 0.2732; 0.2488 0.4865 0.2732; 0.9988 0.0214 0.2539; 0.4988 0.0214 0.2539", "Al": "0.7482 0.9861 0.7282"}}, "run_times": ["a crystal's r²SCAN+rVV10 relaxation in VASP, with steps from PET-MAD, 2 runs (4 atoms): 259 to 391 s each on 8 vCPUs (AMD EPYC).", "a search of the faces with the learned potential PET-MAD, 4 runs (24 to 48 atoms): 117 to 303 s each on 16 vCPUs (AMD EPYC, Intel Xeon).", "a film's r²SCAN+rVV10 relaxation in VASP, with steps from PET-MAD, 7 runs (24 to 48 atoms): 318 to 996 s each on 16 vCPUs (AMD EPYC, Intel Xeon).", "a search of the dopants' sites with the learned potential PET-MAD, 6 runs (48 atoms): 58 to 86 s each on 32 vCPUs (AMD EPYC, Intel Xeon).", "a search of the dopants' sites with the learned potential PET-MAD, 3 runs (48 atoms): 41 to 54 s each on 8 vCPUs (Intel Xeon).", "a film's single points in VASP, in r²SCAN+rVV10, r²SCAN, PBEsol and the LDA, with Bader's charges by critic2, 4 runs (48 atoms): 1,095 to 2,949 s each on 16 vCPUs (AMD EPYC).", "a film's one-shot HSE06 single point in VASP, after one in r²SCAN+rVV10, 4 runs (48 atoms): 1,980 to 2,239 s each on 16 vCPUs (AMD EPYC).", "a crystal's single points in VASP, in r²SCAN+rVV10, r²SCAN, PBEsol and the LDA, with Bader's charges by critic2, 3 runs (4 to 8 atoms): 191 to 286 s each on 8 vCPUs (AMD EPYC).", "a crystal's one-shot HSE06 single point in VASP, after one in r²SCAN+rVV10 (8 atoms): 245 s on 16 vCPUs (Intel Xeon).", "a crystal's one-shot HSE06 single point in VASP, after one in r²SCAN+rVV10, 2 runs (4 atoms): 129 to 320 s each on 8 vCPUs (AMD EPYC)."]}